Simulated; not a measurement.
{"title": "GeF₄ leaving (*Ge)GeF₃, with a neighbour's F, on Ge(110), with one F on each top Ge atom (after 2 F₂)", "sort": "elimination of a saturated product", "process": "chemical etching, by neutral molecules or atoms in a vacuum, with no ions, light or solvent", "equation": "(*Ge)GeF₃ + *Ge–F → *Ge + *Ge + GeF₄(g)", "notation": "A star marks an atom that is bound to the rest of the solid, a dot a dangling bond, and (g) one molecule or atom in the gas.", "surface": "Ge(110), with one F on each top Ge atom. It was made from the H-ended face, with F in place of each H. The surface had already been through (*Ge)(*GeF)₂GeF + F₂(g) → (*Ge)(*GeF)GeF₂ + *GeF₂. Then came (*Ge)(*GeF)GeF₂ + F₂(g) → (*Ge)GeF₃ + *GeF₂. Each earlier step gave the lowest such product that a search found, whatever its barrier.", "series": [{"series": "A surface atom takes a neighbour's end group (the atom's end groups: F₃; the atom's bonds to the solid: 1; the earlier steps: 2 × F₂; the group that moves: F)", "what_changes": "the surface and its site", "here": "Ge(110), with one F on each top Ge atom; site 1; (*Ge)GeF₃"}], "method": {"slab": "The slab was cut from the bulk crystal, with 5 atomic layers and an H-capped back. The lowest layer and its H are held. For this record DFT relaxed all but the 24 held atoms of the slab's 88 (Ge₆₀H₁₂F₁₆), in a periodic cell of 12.00 by 11.31 Å at 90° (1.36 nm²) that is 25 Å high. The cell's sides and the held atoms' places were set beforehand, with our DFT code, another plane-wave PAW code.", "dft": "Plane-wave PAW DFT in VASP 6.6.1, with a cutoff of 500 eV, a 2×2 mesh of k-points shifted from Γ by 0.5 and 0.5 of a step, Gaussian smearing of 0.01 eV and a dipole correction. Each gas is one molecule in a box, at the same cutoff. The PAW datasets are VASP's F_GW_new, Ge_GW, Ge_d and H_GW, whose projectors are applied in real space on slabs. Of an element's two, the one with the d shell as valence is for its atoms in the bonds that the search named, those that leave, those bound to N, O or F before the step, and a gas's. Structures were converged on r²SCAN+rVV10's own forces, to 0.045 eV/Å unless a doubt says otherwise, by our optimiser, in which a learned potential only chooses the next point. Each energy is then a single point from a fresh start, with its total moment held at a whole number. Where a closed shell on a slab had orbitals that polarise easily, or a narrow gap, a start with opposed moments was tried too, and a triplet if that won, if the gap was narrow or, in r²SCAN+rVV10, if one atom had filled and empty levels close together. A molecule with a small gap was tried at other total moments. Other methods began from r²SCAN+rVV10's moments, and on a slab kept an open shell's total. The lowest state is given, and that search can miss a lower one. The values in HSE06-D3(BJ), rev-vdW-DF2 and RPBE are such single points on r²SCAN+rVV10's structures, and not those methods' own minima or saddles. RPBE has no dispersion term, so can put a state that dispersion binds, as it does a large adsorbed molecule, far too high. Short launches in RPBE start each run, seed its spins, and print the charges of r²SCAN+rVV10's orbitals, which they then hold still. Their energies and forces, of which VASP can warn, aren't used. HSE06's exact exchange is on VASP's coarser grid (PRECFOCK = Fast), which by an estimate puts about 1% of such cases off by 0.02 to 0.05 eV, or over 10% of a small value.", "search": "Paths were searched with the potential PET-MAD (PET-MAD-S 1.6, learned from r²SCAN without spin), with D3(BJ) added. From 4 choices of reacting atoms it relaxed 102 poses with the bonds half made, tried to climb from 8 of them to saddles, and drove the bonds from 10 other starts, and found 6 paths, repeats included. 5 of the lowest paths were then tried in DFT. The record gives the lowest, preferring those without side reactions. Each saddle has a negative curvature in DFT, and was followed down on both sides. A lower path, or another reaction altogether, may exist. Beside those counts, a second search from 27 new starts, with another learned potential, offered DFT two further paths. The path that is given came from it. The lowest product was also sought by a second search, from new starts.", "clusters": "A value “on a cluster” is the slab's in HSE06-D3(BJ), plus the named method's less HSE06-D3(BJ)'s on H16F6Ge10, which is cut from each structure around the reacting atoms, with H on its 16 cut bonds. A gas is its own cluster. Those runs are PySCF's, all-electron and scalar-relativistic (X2C), with density fitting and no counterpoise correction. The functionals are in x2c-TZVPPall with added diffuse functions, and the VV10 and rVV10 terms are evaluated on densities that were converged without them. Whatever the cluster leaves out, such as most of a molecule's binding by dispersion, stays the hybrid's. As a test of the cut, the change from r²SCAN+rVV10 to HSE06-D3(BJ) in the barrier differs by 0.01 eV between cluster and slab, or 1% of that value. In six steps of deposition, ωB97M-V's values on a cluster lay a mean 0.07 eV (6%) from its values on the whole slab in our DFT code, mostly binding more, and 0.19 eV (25%) for one adsorption.", "zero_point_terms": "They are harmonic, from the vibrations of 13 atoms at and around the reacting bonds, with all the others held. DFT's are from central differences of 0.03 Å, which soften the turning of an X–H, so that a free H₂'s or HF's reads up to about 200i cm⁻¹. "}, "known_errors": ["Against seven measured activation energies of eliminations from silanes, halodisilanes and germanes in the gas, r²SCAN+rVV10 with zero-point terms was off by 0.18 eV on average (8%), and missed our mark on the changes between like reactions (0.28 eV off, or about 100% of their mean size). On those molecules ωB97M-V (7%) and CCSD(T) (5%) met our marks. Taking SiF₂, SiCl₂, GeCl₂ or GeBr₂ out of a whole dimer on a perfect (100) terrace needed about twice the energy that their measured desorption temperatures imply (2.1 eV or 93% more, for an assumed prefactor of 10¹⁴ per second), which missed our mark, so a real face probably loses them by another route. These checks, and any counts of repeated searches, are from calculations in our DFT code, another code. The quickest 26 of 28 steps that were searched afresh in both codes had the same sort of outcome, though in one a search found only a part of the path. Their r²SCAN+rVV10 barriers and other energies differed by a mean 0.018 eV (under 2%), and by at most 0.05 eV but for two reaction energies (0.13 and 0.28 eV), whose searches probably found different products. The other 2 weren't compared.", "In a random 44 steps with a whole barrier, a harder search from another seed moved that by a mean 0.04 eV (3%), and lowered no highest saddle by over 0.05 eV, but in two it found only a barrier 0.3 or 0.5 eV (5 or 48%) higher. Of eight with a partial or stray path, it lowered one by 1.05 eV (75% of those barriers' mean). Of 11 with no barrier, it gave a saddle in one. ", "Energies are electronic ones, extrapolated to no smearing, with no zero-point, thermal or entropy terms and no spin–orbit coupling. They hold for this slab and coverage, and the slab's size wasn't varied for this case.", "A surface that earlier steps prepared may not be in its lowest form. ", "The earlier steps leave the group in a pit, where its neighbours' new atoms can press on it, and its leaving relieves that strain. "], "doubts": ["Some of these results are doubtful; see the notes after them."], "reacting_bonds": {"mechanism_searched": "The reacting Ge atom takes F from a nearby atom, and leaves. The two atoms that lose a bond are free to join.", "site_and_mechanism": "from a nearby atom", "bonds_to_form": ["Ge49–F80"], "bonds_to_break": ["Ge56–F80", "Ge49–Ge45"], "pairs_that_the_search_drew_together": ["Ge56–Ge45"]}, "outcome": "One saddle was found on the path.", "values": [{"quantity": "barrier", "definition": "The energy of the saddle less that of the surface before the step.", "eV": {"r²SCAN+rVV10": 1.1, "HSE06-D3(BJ)": 1.09, "rev-vdW-DF2": 0.78, "RPBE": 0.58, "ωB97M-V on a cluster": 1.11}, "agreement": "The slab's 3 methods with dispersion span 0.32 eV, or 29% of r²SCAN+rVV10's value.", "zero_point_term_to_add_eV": {"r²SCAN+rVV10": -0.02}}, {"quantity": "reverse barrier", "definition": "The energy of the saddle less that of the path's end.", "eV": {"r²SCAN+rVV10": 0.09, "HSE06-D3(BJ)": 0.29, "rev-vdW-DF2": 0.23, "RPBE": 0.64, "ωB97M-V on a cluster": 0.25}, "agreement": "The slab's 3 methods with dispersion span 0.20 eV.", "zero_point_term_to_add_eV": {"r²SCAN+rVV10": 0.0}}, {"quantity": "reaction energy", "definition": "The energy of the products apart less that of the surface before the step. It's negative where the step releases energy. The surface after is the lowest of 2 relaxed forms.", "eV": {"r²SCAN+rVV10": 0.99, "HSE06-D3(BJ)": 0.64, "rev-vdW-DF2": 0.27, "RPBE": -1.31, "ωB97M-V on a cluster": 0.68}, "agreement": "The slab's 3 methods with dispersion agree on the sign, and span 0.72 eV, or 73% of r²SCAN+rVV10's value. RPBE, without dispersion, has the opposite sign to r²SCAN+rVV10.", "zero_point_term_to_add_eV": {"r²SCAN+rVV10": -0.06}}, {"quantity": "reaction energy to the lowest product found", "definition": "The energy with the F taken from Ge55 in place of Ge56, to the lowest product of a separate search over sites and conformers, which a learned potential proposed and DFT relaxed. No path to that product was calculated. This case's series take this value. Its route or site: from a nearby atom. In it Ge45 is bonded to Ge28, Ge37, Ge39 and Ge55; Ge55 is bonded to F79, Ge53, Ge38 and Ge45.", "eV": {"r²SCAN+rVV10": 0.48, "HSE06-D3(BJ)": 0.09, "rev-vdW-DF2": -0.1, "RPBE": -1.71}, "agreement": "The slab's 3 methods with dispersion disagree on the sign, and span 0.58 eV, or 121% of r²SCAN+rVV10's value. RPBE, without dispersion, has the opposite sign to r²SCAN+rVV10."}, {"quantity": "reaction energy before anything leaves", "definition": "The energy of the path's end less that of the surface before the step.", "eV": {"r²SCAN+rVV10": 1.01, "HSE06-D3(BJ)": 0.81, "rev-vdW-DF2": 0.55, "RPBE": -0.06, "ωB97M-V on a cluster": 0.86}, "agreement": "The slab's 3 methods with dispersion agree on the sign, and span 0.46 eV, or 46% of r²SCAN+rVV10's value. RPBE, without dispersion, has the opposite sign to r²SCAN+rVV10.", "zero_point_term_to_add_eV": {"r²SCAN+rVV10": -0.02}}, {"quantity": "desorption energy of what leaves", "definition": "The energy of the products apart less that of the path's end. It includes the surface's relaxation afterwards, and no barrier to it was searched for. In r²SCAN+rVV10 its surface after the step lies 0.51 eV above the lowest product found, so a better way to the gas may need up to that much less.", "eV": {"r²SCAN+rVV10": -0.02, "HSE06-D3(BJ)": -0.17, "rev-vdW-DF2": -0.28, "RPBE": -1.25, "ωB97M-V on a cluster": -0.18}, "agreement": "The slab's 3 methods with dispersion agree on the sign, and span 0.26 eV.", "zero_point_term_to_add_eV": {"r²SCAN+rVV10": -0.04}}], "rate_constants": {"about": "log₁₀ of rates in s⁻¹ over one saddle at one site, by harmonic transition-state theory. Each takes its method's energies, and r²SCAN+rVV10's quantum vibrations of the atoms that the zero-point terms cover, with those under 50 cm⁻¹ raised to that. The spread is that of the methods with dispersion. It isn't the whole error, since tunnelling, other paths, anharmonic motion and the other atoms' entropy are left out. None is given where a barrier is too low for the theory, or from a molecule that the method binds by under 3kT. They haven't been checked against measurements, and aren't rates of growth or etching.", "tables": [{"of": "From the surface before the step over the saddle. ", "rates": [{"celsius": 25, "log10_per_second": {"r²SCAN+rVV10": -5.7, "HSE06-D3(BJ)": -5.6, "rev-vdW-DF2": -0.3, "RPBE": 3.1, "ωB97M-V on a cluster": -6.0}, "spread_in_decades": 5.7}, {"celsius": 250, "log10_per_second": {"r²SCAN+rVV10": 2.2, "HSE06-D3(BJ)": 2.3, "rev-vdW-DF2": 5.3, "RPBE": 7.2, "ωB97M-V on a cluster": 2.1}, "spread_in_decades": 3.2}, {"celsius": 600, "log10_per_second": {"r²SCAN+rVV10": 6.5, "HSE06-D3(BJ)": 6.5, "rev-vdW-DF2": 8.3, "RPBE": 9.5, "ωB97M-V on a cluster": 6.4}, "spread_in_decades": 1.9}]}]}, "states": {"about": "All of these are r²SCAN+rVV10's, unless a key names another method. An atom's number is its place in the cell, and a bonded neighbour is any atom within about 1.3 times the sum of the covalent radii, which at a saddle can be a mere contact. Energies count from the surface before the step, with any arriving gas far away. An imaginary wavenumber is from DFT's curvature along a direction that the optimiser's model gave, so its size is roughly a lower limit. A slab's gap and edges are those of the whole thin slab at its k-points, surface states and underside included, so they aren't the material's own. Those points omit Γ, so they can overstate even the slab's gap, and serve only to compare states. Where a molecule has no bound empty level, its LUMO is a state of its box. The dipole is the whole cell's, and is positive where its positive end is on top. Bader's charges are left out where their basins were doubtful, and on a slab with covalent bonds between like atoms, where their signs can mislead. Hirshfeld's are on another scale, and are usually several times smaller. ", "in_order": [{"state": "the surface before the step", "is": "a minimum", "energy_eV": 0.0, "lengths_Å": {"Ge49–F80": 3.4, "Ge56–F80": 1.74, "Ge49–Ge45": 2.42, "Ge56–Ge45": 3.99}, "bonded_neighbours_Å": {"Ge45": "Ge49 2.42, Ge37 2.43, Ge39 2.45, Ge28 2.47", "Ge49": "F73 1.73, F85 1.73, F87 1.76, F86 2.30, Ge45 2.42", "Ge56": "F80 1.74, Ge54 2.40, Ge50 2.44, Ge37 2.46", "F80": "Ge56 1.74"}, "hirshfeld_charges_e": {"Ge45": 0.01, "Ge49": 0.48, "Ge56": 0.21, "F80": -0.2}, "gap_eV": {"r²SCAN+rVV10": 1.99, "HSE06-D3(BJ)": 2.37}, "band_edges_from_the_vacuum_eV": {"r²SCAN+rVV10": {"highest_filled": -7.7, "lowest_empty": -5.7}, "HSE06-D3(BJ)": {"highest_filled": -7.99, "lowest_empty": -5.62}}, "dipole_e_Å": -2.07}, {"state": "the path's start", "is": "a minimum", "energy_eV": 0.0, "lengths_Å": {"Ge49–F80": 3.37, "Ge56–F80": 1.75, "Ge49–Ge45": 2.43, "Ge56–Ge45": 3.98}}, {"state": "the saddle", "is": "a saddle", "energy_eV": 1.1, "lengths_Å": {"Ge49–F80": 1.87, "Ge56–F80": 2.03, "Ge49–Ge45": 3.3, "Ge56–Ge45": 3.84}, "angles_deg": {"Ge56–F80–Ge49": 148, "Ge45–Ge49–F80": 80}, "bonded_neighbours_Å": {"Ge45": "Ge37 2.47, Ge39 2.47, Ge28 2.51", "Ge49": "F87 1.69, F85 1.73, F73 1.73, F80 1.87, F82 1.95", "Ge56": "F80 2.03, Ge50 2.41, Ge37 2.44, Ge54 2.45", "F80": "Ge49 1.87, Ge56 2.03"}, "hirshfeld_charges_e": {"Ge45": -0.04, "Ge49": 0.68, "Ge56": 0.18, "F80": -0.14}, "gap_eV": {"r²SCAN+rVV10": 1.35, "HSE06-D3(BJ)": 1.72}, "dipole_e_Å": -1.76, "other_bonds_since_the_reactants": "Ge49–F82 formed, and Ge49–F86 parted"}, {"state": "the path's end", "is": "a minimum", "energy_eV": 1.01, "lengths_Å": {"Ge49–F80": 1.72, "Ge56–F80": 2.66, "Ge49–Ge45": 3.99, "Ge56–Ge45": 4.04}, "bonded_neighbours_Å": {"Ge45": "Ge39 2.48, Ge28 2.48, Ge37 2.49", "Ge49": "F87 1.68, F73 1.69, F85 1.70, F80 1.72", "Ge56": "Ge50 2.40, Ge54 2.41, Ge37 2.43", "F80": "Ge49 1.72"}, "hirshfeld_charges_e": {"Ge45": -0.02, "Ge49": 0.76, "Ge56": 0.16, "F80": -0.18}, "gap_eV": {"r²SCAN+rVV10": 0.87, "HSE06-D3(BJ)": 1.19}, "dipole_e_Å": -1.63, "other_bonds_since_the_reactants": "Ge49–F86 parted"}, {"state": "the surface after the step", "is": "a minimum", "lengths_Å": {"Ge56–Ge45": 4.07}, "bonded_neighbours_Å": {"Ge45": "F86 2.07, Ge28 2.44, Ge37 2.45, Ge39 2.49", "Ge56": "Ge54 2.49, Ge50 2.49, Ge37 2.54"}, "hirshfeld_charges_e": {"Ge45": 0.17, "Ge56": 0.07}, "gap_eV": {"r²SCAN+rVV10": 1.4, "HSE06-D3(BJ)": 1.79}, "band_edges_from_the_vacuum_eV": {"r²SCAN+rVV10": {"highest_filled": -7.25, "lowest_empty": -5.85}, "HSE06-D3(BJ)": {"highest_filled": -7.5, "lowest_empty": -5.71}}, "dipole_e_Å": -1.83, "other_bonds_since_the_reactants": "Ge45–F86 formed"}, {"state": "the leaving gas", "is": "a molecule of GeF₄", "lengths_Å": {"Ge49–F80": 1.69}, "bonded_neighbours_Å": {"Ge49": "F73 1.69, F87 1.69, F80 1.69, F85 1.69", "F80": "Ge49 1.69"}, "hirshfeld_charges_e": {"Ge49": 0.79, "F80": -0.2}, "homo_lumo_gap_eV": {"r²SCAN+rVV10": 8.15, "HSE06-D3(BJ)": 9.75}}]}, "structures": {"about": "Positions in Å of the reacting groups and the atoms that hold them, with the vacuum along +z. The minima and saddles are r²SCAN+rVV10's. The slab is periodic in its plane, so two bonded atoms may be printed a cell apart.", "the path's start": "Ge28 6.00 1.43 11.31; Ge37 3.97 -1.57 13.18; Ge39 8.06 -1.51 13.24; Ge45 5.99 -0.21 13.16; Ge49 5.95 0.28 15.54; Ge50 6.04 -4.16 15.34; Ge54 1.97 -4.28 15.13; Ge56 3.95 -2.92 15.24; F73 4.77 0.94 16.60; F80 3.47 -1.78 16.48; F82 8.48 -1.84 16.63; F85 7.49 0.81 16.15; F86 5.61 2.42 14.72; F87 5.98 -1.35 16.18", "the saddle": "Ge28 5.99 1.35 11.39; Ge37 4.13 -1.39 13.06; Ge39 7.90 -1.32 13.10; Ge45 5.98 0.15 13.59; Ge49 6.01 -0.28 16.87; Ge50 6.02 -4.31 15.07; Ge54 1.99 -4.13 15.27; Ge56 4.08 -2.88 14.99; F73 4.78 0.93 16.82; F80 4.73 -1.55 16.37; F82 7.26 -1.73 16.45; F85 7.34 0.74 16.44; F86 5.76 2.65 15.01; F87 6.11 -0.68 18.51", "the path's end": "Ge28 5.99 1.32 11.32; Ge37 4.16 -1.34 13.13; Ge39 7.85 -1.31 13.19; Ge45 5.99 0.28 13.58; Ge49 6.02 -0.10 17.55; Ge50 6.02 -4.25 15.16; Ge54 1.93 -4.17 15.23; Ge56 4.00 -2.97 14.92; F73 4.89 1.08 17.98; F80 5.13 -1.18 16.55; F82 7.73 -1.89 16.66; F85 7.25 0.67 16.68; F86 5.57 2.54 15.58; F87 6.55 -0.88 18.95"}, "notes_on_the_results": {"doubts": ["By the path's end, Ge49–F86 parted too. The equation doesn't show that, and the energies include it.", "In the surface after the step F86 bridges Ge45 and Ge55, which the equation doesn't show."]}, "run_times": ["search for the lowest product with the learned potential PET-MAD and D3(BJ), 3 runs (86 to 88 atoms): 151 to 323 s each on 16 vCPUs (AMD EPYC, Intel Xeon).", "relaxations with the learned potential PET-MAD and D3(BJ) (88 atoms): 176 s on 8 vCPUs (AMD EPYC).", "search for the step's paths with the learned potential PET-MAD and D3(BJ) (88 atoms): 3,378 s on 16 vCPUs (AMD EPYC).", "starts for a second search with the learned potential PET-MAD and D3(BJ) (88 atoms): 329 s on 8 vCPUs (AMD EPYC).", "searches for saddles and their ends with a learned potential, and not DFT (88 atoms): 61 s on one shared H100.", "single points on a second search's paths with the learned potential PET-MAD and D3(BJ) (88 atoms): 66 s on 4 vCPUs (AMD EPYC).", "first guesses at the step's saddles with the learned potential PET-MAD and D3(BJ) (88 atoms): 253 s on 16 vCPUs (Intel Xeon).", "relaxations with a learned potential, and not DFT (83 atoms): 4 s on one shared H100.", "checks of the proposed structures with the learned potential PET-MAD and D3(BJ) (88 atoms): 26 s on 8 vCPUs (Intel Xeon).", "single points of a molecule or a capped cluster in HSE06-D3(BJ), ωB97M-V, r²SCAN+rVV10, in a triple-zeta basis, in PySCF, 4 runs (27 to 32 atoms): 231 to 820 s each on 32 vCPUs (AMD EPYC, Intel Xeon).", "single points of a molecule or a capped cluster in HSE06-D3(BJ), ωB97M-V, r²SCAN+rVV10, in a triple-zeta basis, in PySCF (5 atoms): 34 s on 8 vCPUs (AMD EPYC)."]}